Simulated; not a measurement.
{"formula": "SmZn", "space_group": "Pm-3m", "property": "optical response and colour of a metal", "method": {"name": "r²SCAN", "program": "our DFT code", "known_error": "In our tests on 21 metals, its reflectance near 633 nm missed the measured one by 4 percentage points in the median, but by 19 to 28 in copper, TiN and AuAl₂, and in an earlier test by 38 in VN."}, "notes": ["The spectrum is that of independent particles, without local fields or spin–orbit coupling. The free electrons' damping isn't calculated, but taken as 0.1 eV. The transitions between bands are smeared by 0.1 eV, and their lifetimes, which would smooth peaks and dips, are left out.", "A reflectance is a flat surface's at normal incidence, and the colour is that of its mirror reflection in daylight. They and ε are means over polarisations. The film is free-standing and has that mean ε, and the sunlight is AM1.5G. The sphere is far smaller than the wavelength, and a value for a range is a mean over photon energy. The dip is the lowest clear local minimum from 390 to 750 nm, and its place is only rough.", "These are the figures of the magnetic order that is given, and can change much with that order. The plasma energy and colour can be far off if the moments are false. The 4f electrons of Sm are held in the core, so every transition from or to them is missing.", "The lowest plasmon is taken as the first energy at which ε₁ rises through zero with an ε₂ under 2, or under 5 if that zero is sharp. The strongest peak of energy loss can lie far higher. Over 8 eV ε₁ often grazes zero, so the plasmon can be many eV wide, and another zero could have counted. Its energy hasn't been tested against measurement.", "The remaining notes are on the crystal's structure and ground state.", "Sm is calculated as trivalent, with its 4f electrons held in the core, so their moment and levels are left out. Its PAW file is pslibrary's, regenerated with an added f projector that was set by agreement with VASP."], "caution": "The crystal's structure or ground state is in some doubt; see the notes after the results.", "values": {"unscreened_plasma_energy_of_free_electrons_eV": 4.1, "lowest_plasmon_eV": 12.41, "interband_onset_eV": null, "reflectance_percent": {"450 nm": 53, "550 nm": 53, "633 nm": 56, "650 nm": 56}, "permittivity_at_633_nm": {"ε1": -1.5, "ε2": 21}, "dip_in_reflectance": {"wavelength_nm": 400, "reflectance_percent": 49}, "interband_ε2": {"0.5 eV": 25, "0.75 eV": 20, "1 eV": 20, "1.25 eV": 28, "1.5 eV": 29, "2 eV": 20, "3 eV": 13, "5 eV": 4.4}, "plasmonic_quality_−ε1/ε2_at_633_nm": 0.07, "colour_CIELAB": {"L*": 78, "a*": 1, "b*": 1, "C*": 2}, "sunlight_absorbed_by_an_opaque_piece_percent": 44, "daylight_through_a_10_nm_film_percent": 24, "absorption_of_a_small_sphere_in_water_um2_per_um3": {"400 to 700 nm": 16, "700 to 1350 nm": 5.1}, "mean_interband_ε2_from_800_to_2500_nm": 24}, "structure": {"cell": {"a": 3.619}, "sites": [["Sm", "1a", 0, 0, 0], ["Zn", "1b", 0.5, 0.5, 0.5]], "relaxed_in": "r²SCAN", "starting_structure": "a measured one from the Crystallography Open Database"}, "ground_state": {"method": "r²SCAN", "program": "our DFT code", "energy_above_hull_meV_per_atom": 0, "magnetic_order_without_4f_moments": "ferromagnetic", "kind_of_order_is_decided_in_this_method": false}, "notes_on_the_results": {"notes": ["The mean ε₁ first rises through zero at 0.87 eV, but with an ε₂ of 22 that is too damped to count as a plasmon. The lowest zero that is sharp, or has little loss, is the plasmon at 12.41 eV.", "Up to 8 eV, the mean ε₂ of the transitions between bands has a local peak of 32 at 1.4 eV. It is already over 1 at 0.3 eV, the lowest energy that is looked at, so no onset is given. A clear window, in which it stays under 1 just above the plasmon, is looked for only where the plasmon lies under 5 eV.", "The absorption of a small sphere of it in water has no strong, clear peak between 0.5 and 5 eV, but rises to 120 μm² per μm³ by 5 eV. The sphere's plasmon needs ε₁ near −3.5 and a small ε₂.", "The remaining notes are on the crystal's structure and ground state.", "The magnetic order is undecided, since the lowest states are too close to rank with confidence. DFT often gives a metal weak moments, outside its 4f shells, that the real one lacks, so this one's may not be real."]}, "run_times": {"this_property": ["Our DFT code, r²SCAN single point with independent-particle optics (2 atoms, 4,394 k-points, 20 empty bands, spin-polarised): 1.7 min on 4 vCPUs (AMD EPYC)."]}}